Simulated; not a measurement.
{"material": "amorphous Sb₄₄Se₅₆", "family": "infrared chalcogenide glasses", "design": {"base": "Sb", "second": "Se", "second_percent": 56, "third": null, "third_percent": 0, "fourth": null, "fourth_percent": 0}, "nominal_atomic_percent": {"Sb": 44.0, "Se": 56.0}, "method": "One cell of this glass, which learned potentials quenched from the melt and DFT then relaxed. One cell's values scatter about the glass's. The melts were cooled under a load, which was chosen to bring six trial glasses near their measured densities. So fast a quench leaves more disorder than a real glass has, and the composition may really crystallise or unmix. VASP then calculated the cells in r²SCAN+rVV10 at one k-point, without spin. A cell counts as relaxed if no force is over 0.15 eV/Å. A learned potential proposes how the ions follow a strain or a field, and directions in which it slides are pinned. That can leave one cell's modulus a fifth too high. The moduli are Voigt's averages, an upper bound. Neighbours are counted within 0.4 Å of the sum of their covalent radii but not across four-membered rings, and their means are over the atoms. The mean bond length averages each kind of bond's median. The formation energy is from the elements' crystals and molecules, whose runs had their own cutoff and k-meshes, with no correction. The electrons' responses are plain r²SCAN's. The spectrum is of independent electrons on a finer mesh, with the empty bands raised by HSE06's shift. Tauc's line is fitted where α is 100,000 to 400,000 per cm. The index is at 1550 nm, from that spectrum alone. The index leaves out the defects' absorption, below the Tauc gap or under 0.25 eV in r²SCAN. A nearly gapless cell's index can be a fifth from the others'.", "check_against_measurements": {"summary": "Against measurements on chalcogenide films and glasses, this method's mean error, and its root-mean-square error in a change, were: density 3% low and 4% (32 cases, and 1 with no value); Young's modulus 14% low and 20% (32 cases); index 7% high and 11% (18 cases); dielectric constant κ 4% high and 24% (8 cases, and 2 with no value); Tauc gap 22% low and 29% (27 cases). Over amorphous materials of all sorts, they were 1% high and 2% for 50 bond lengths, and 1% high and 13% for 53 coordination numbers. Between like materials the Tauc gap did no better than predicting no change. There were too few cases to judge dielectric constant κ. No formation energy or thermal conductivity was compared.", "properties": {"density": {"bar": "met", "least_change_taken_as_resolved": "10%"}, "Young's modulus": {"bar": "missed, with an error in a change of 20%, against a bar of 13% and 44% for predicting no change", "least_change_taken_as_resolved": "22%"}, "refractive index": {"bar": "missed, with an error in a change of 11%, against a bar of 3.5% and 22% for predicting no change", "least_change_taken_as_resolved": "13%"}, "mean bond length": {"bar": "missed, with an error in a change of 2.7% among films, against a bar of 2% and 22% for predicting no change", "least_change_taken_as_resolved": "4%"}, "mean coordination number": {"bar": "missed, with an error in a change of 13% (15% among films), against a bar of 10% and 69% for predicting no change", "least_change_taken_as_resolved": "17%"}}, "failed": {"Tauc gap, between like materials": "an error in a change of 29%, against a bar of 9% and 24% for predicting no change"}}, "atoms_in_the_cell": {"Sb": 44, "Se": 56}, "density_g_per_cm3": 5.269, "youngs_modulus_gpa": 20.647, "mean_coordination": 2.56, "mean_bond_length_angstrom": 2.658, "formation_energy_ev_per_atom": -0.167, "bulk_modulus_gpa": 15.569, "shear_modulus_gpa": 8.072, "failures": [], "structure_from_the_learned_potential": {"cubic_cell_side_angstrom": 14.37, "positions_angstrom": {"Sb": [[6.753, 9.645, 13.943], [5.799, 5.277, 10.321], [5.801, 2.409, 13.98], [8.646, 9.463, 5.519], [8.859, 3.463, 5.219], [3.163, 1.381, 3.789], [1.256, 5.888, 7.663], [4.605, 12.644, 8.25], [13.545, 1.702, 4.992], [7.506, 13.934, 4.802], [11.285, 14.07, 9.133], [1.748, 2.08, 11.841], [14.369, 12.228, 3.599], [10.338, 6.488, 2.93], [0.483, 2.203, 8.115], [12.737, 4.003, 3.376], [14.11, 2.879, 1.059], [7.728, 0.431, 11.026], [12.552, 10.203, 1.051], [5.295, 5.399, 6.453], [4.924, 1.853, 7.076], [0.162, 9.079, 6.4], [0.887, 12.6, 8.943], [11.06, 1.52, 12.637], [1.839, 5.789, 11.222], [7.832, 5.641, 14.184], [12.339, 10.908, 6.904], [3.893, 13.232, 12.313], [9.094, 6.417, 7.808], [13.132, 9.985, 12.606], [14.35, 13.41, 13.205], [3.888, 4.963, 2.148], [10.365, 2.472, 2.78], [4.565, 9.22, 11.073], [2.643, 7.889, 0.153], [8.825, 11.728, 1.899], [6.35, 8.577, 3.962], [8.901, 12.123, 11.09], [9.737, 0.845, 6.25], [4.818, 12.442, 4.201], [11.847, 7.592, 10.008], [2.064, 8.733, 3.204], [4.459, 9.185, 6.151], [11.869, 6.083, 13.463]], "Se": [[2.251, 11.151, 4.494], [13.55, 4.123, 13.213], [4.036, 6.843, 12.438], [4.938, 7.222, 1.435], [11.252, 0.331, 4.14], [8.598, 7.615, 1.375], [12.481, 6.902, 1.461], [10.431, 8.747, 8.172], [1.389, 3.343, 5.969], [14.346, 7.732, 13.002], [5.845, 2.15, 4.661], [4.25, 10.306, 13.48], [9.356, 11.841, 4.768], [5.566, 11.973, 10.61], [4.255, 13.981, 2.221], [5.602, 7.583, 7.852], [6.736, 0.243, 7.892], [3.142, 0.01, 6.029], [11.271, 13.252, 11.744], [1.502, 5.906, 1.57], [0.559, 11.371, 1.048], [10.666, 5.076, 6.216], [9.67, 1.691, 9.8], [2.596, 10.786, 8.319], [7.614, 12.062, 13.773], [13.202, 11.013, 9.379], [13.967, 12.982, 6.439], [1.704, 11.864, 11.721], [6.998, 5.933, 4.614], [12.376, 2.405, 7.384], [13.983, 0.771, 11.098], [0.709, 0.29, 2.943], [13.337, 6.853, 6.95], [1.917, 0.589, 14.008], [6.952, 4.09, 8.156], [10.796, 9.071, 11.956], [3.51, 4.274, 9.724], [10.092, 5.663, 10.111], [3.658, 0.816, 10.581], [10.066, 4.312, 14.361], [13.941, 8.806, 3.866], [11.21, 12.432, 1.045], [6.887, 3.852, 1.512], [6.959, 3.506, 11.85], [3.578, 3.72, 14.188], [5.739, 10.768, 2.451], [14.309, 4.402, 9.461], [7.101, 8.742, 11.486], [9.485, 12.368, 8.475], [10.71, 8.812, 4.052], [6.246, 11.06, 7.094], [12.399, 0.917, 0.565], [2.833, 7.028, 5.008], [8.128, 14.213, 2.267], [1.627, 7.737, 9.572], [8.69, 0.891, 13.491]]}}, "structure_relaxed_by_dft": {"cubic_cell_side_angstrom": 14.553, "positions_angstrom": {"Sb": [[7.092, 9.749, 13.726], [5.908, 5.53, 10.644], [5.873, 2.559, 14.039], [8.679, 9.273, 5.657], [8.721, 3.679, 5.616], [2.963, 1.025, 3.291], [1.256, 5.886, 7.718], [4.358, 12.913, 8.333], [13.508, 1.497, 5.155], [7.482, 13.826, 4.59], [11.793, 0.017, 9.286], [1.78, 2.365, 12.139], [0.02, 12.051, 3.57], [10.255, 6.354, 2.923], [0.522, 2.198, 8.238], [12.69, 3.912, 3.71], [14.034, 2.843, 1.297], [8.048, 0.419, 11.237], [13.11, 10.095, 0.871], [5.347, 5.545, 6.82], [5.077, 1.896, 6.329], [0.048, 9.093, 6.541], [0.58, 12.799, 8.783], [11.289, 1.503, 12.965], [1.905, 6.042, 11.346], [7.925, 5.75, 14.278], [12.291, 10.821, 6.97], [3.964, 13.676, 12.475], [9.092, 6.616, 8.093], [13.528, 10.139, 12.571], [0.179, 13.681, 13.459], [3.894, 5.147, 1.953], [10.191, 2.537, 3.219], [4.546, 9.743, 11.162], [2.677, 8.216, 0.081], [9.434, 11.458, 2.232], [6.371, 8.619, 4.004], [9.287, 12.319, 11.361], [9.076, 0.642, 6.65], [4.879, 12.349, 4.016], [11.921, 7.683, 10.268], [2.125, 8.787, 3.313], [4.516, 9.404, 6.249], [11.964, 6.098, 13.782]], "Se": [[2.325, 11.163, 4.645], [13.668, 4.15, 13.62], [3.998, 7.264, 12.49], [4.946, 7.405, 1.34], [11.097, 0.417, 4.524], [8.666, 7.667, 1.363], [12.487, 6.835, 1.649], [10.583, 8.958, 8.446], [1.226, 3.333, 6.069], [0.031, 7.859, 13.239], [6.349, 1.738, 4.09], [4.609, 10.617, 13.66], [9.441, 11.651, 4.891], [5.503, 12.42, 10.661], [4.178, 13.732, 1.936], [5.754, 7.842, 7.953], [6.609, 0.63, 7.957], [3.295, 14.539, 5.686], [11.528, 13.419, 12.096], [1.548, 6.123, 1.267], [0.864, 11.319, 1.132], [10.636, 5.167, 6.533], [9.938, 1.774, 10.01], [2.498, 11.043, 8.419], [8.124, 12.156, 13.702], [13.224, 11.111, 9.421], [13.943, 12.971, 6.438], [1.851, 12.214, 11.957], [7.092, 5.692, 4.818], [12.482, 2.212, 7.666], [14.232, 0.873, 11.471], [0.539, 0.12, 2.935], [13.496, 6.811, 6.968], [2.014, 0.824, 14.269], [7.114, 4.43, 8.501], [11.107, 9.243, 12.237], [3.648, 4.526, 9.895], [10.007, 5.91, 10.452], [3.671, 1.131, 10.816], [10.108, 4.37, 0.019], [14.137, 8.946, 3.949], [11.893, 12.278, 1.723], [6.887, 4.017, 1.418], [7.109, 3.583, 11.965], [3.712, 3.996, 14.093], [6.249, 10.738, 2.439], [0.043, 4.384, 9.598], [7.104, 9.141, 11.188], [10.039, 13.129, 7.954], [10.736, 8.576, 4.202], [6.113, 11.456, 7.109], [12.353, 0.889, 0.756], [2.881, 7.111, 5.148], [8.53, 13.923, 2.236], [1.566, 7.854, 9.575], [8.818, 0.982, 13.675]]}}, "run_times": ["melt and quench on a learned NEP in LAMMPS, and an anneal on PET-MAD-S 1.6, 6 runs (100 atoms): 1,279 to 1,336 s each on 4 vCPUs (Intel Xeon).", "r²SCAN+rVV10 relaxation in VASP, 6 runs (100 atoms): 529 to 1,456 s each on 16 vCPUs (AMD EPYC, Intel Xeon).", "r²SCAN response to a field in VASP, 4 runs (100 atoms): 1,819 to 2,669 s each on 16 vCPUs (AMD EPYC, Intel Xeon).", "r²SCAN+rVV10 force constants in VASP, 4 runs (100 atoms): 430 to 772 s each on 16 vCPUs (AMD EPYC, Intel Xeon).", "r²SCAN+rVV10 elastic constants in VASP, 6 runs (100 atoms): 702 to 1,080 s each on 16 vCPUs (AMD EPYC, Intel Xeon).", "HSE06 levels in VASP, 4 runs (100 atoms): 176 to 412 s each on 16 vCPUs (AMD EPYC, Intel Xeon).", "r²SCAN optical spectrum in VASP, 4 runs (100 atoms): 327 to 624 s each on 16 vCPUs (AMD EPYC, Intel Xeon)."]}